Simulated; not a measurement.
{"formula": "Sr3Al3Ge2SbO14", "space_group": "P321", "property": "point defect", "of": {"defect": "Sr vacancy"}, "method": {"name": "HSE06 supercell at one k-point, with the atoms held where r²SCAN left them after a search in PBEsol, and corrected for its size", "program": "VASP 6.6.1, with our DFT code for the band gap and the permittivities, and pydefect 0.10.1 for the correction", "known_error": "This sort of defect wasn't checked systematically, but donors' levels deeper than 0.1 eV were 0.3 eV from measured ones on average, and anion vacancies' 0.5 eV; it binds localised holes less deeply than our study in r²SCAN, by up to 2 eV in the widest gaps."}, "notes": ["Charges from +4 to −2 were calculated, in a supercell of 69 atoms whose images lie 9.7 Å apart. There, at one mean-value k-point, away from Γ, VASP relaxed 44 defect structures with PBEsol, and then, with r²SCAN, the best at each charge that the defect held. A relaxation stops, often at its first step in the second functional, once it is predicted to gain under 4 meV more in the first or 8 meV in the second, and that gain is counted. One that runs out of steps may have up to 50 meV left. The size correction (after Kumagai and Oba) uses a static permittivity of 9.5 to 12.5 by axis.", "Only the nearest neighbours are listed, so longer bonds may be left out.", "The remaining notes are on the crystal's structure and ground state.", "The gap in r²SCAN is typically 20 to 30% too narrow, by our tests."], "caution": "Some of these results are doubtful; see the notes after them.", "values": {"host_band_gap_eV": 5.47, "stable_charges": [2, 0, -2], "further_charges_may_be_stable": true, "transition_levels": [{"charges": "+2/0", "above_valence_band_eV": 0.84, "below_conduction_band_eV": 4.62}, {"charges": "0/-2", "above_valence_band_eV": 1.44, "below_conduction_band_eV": 4.03}]}, "structure": {"cell": {"a": 8.311, "c": 5.051}, "sites": [["Sr", "3e", 0.4259, 0, 0], ["Al", "3f", 0.7512, 0, 0.5], ["Ge", "2d", "1/3", "2/3", 0.4771], ["Sb", "1a", 0, 0, 0], ["O", "2d", "1/3", "2/3", 0.8167], ["O", "6g", 0.0968, 0.2195, 0.7633], ["O", "6g", 0.1586, 0.6998, 0.334]], "relaxed_in": "r²SCAN", "starting_structure": "a calculated one from the Materials Cloud three-dimensional crystals database, as copied in the data set Massive Atomic Diversity"}, "ground_state": {"method": "r²SCAN", "program": "our DFT code", "energy_above_hull_meV_per_atom": 0, "magnetic_order": "none"}, "notes_on_the_results": {"notes": ["VASP then ran HSE06 on three of the defect's structures and on the perfect cell, with the atoms held. Those are the states that were stable in r²SCAN or might become so. The valence-band top is the perfect cell's highest level, moved by r²SCAN's step from its k-point to the true top, and the gap of 5.5 eV is HSE06's by our DFT code. These values leave out spin–orbit coupling, which hardly changes the ground state's gap.", "A hybrid can put a charge's structures and spins in another order than r²SCAN does, and tends to favour bonds between anions. So any other one that r²SCAN had relaxed was to be repeated too, if by r²SCAN's differences of energy it would come within 0.2 eV of being stable in HSE06, within 0.5 eV at a charge that HSE06 hadn't yet run, or within 0.8 eV where it has more such bonds than r²SCAN's choice. That added three runs, at a charge of +2. By those, the charge of +2 comes out stable too. Three further states at a charge of +4, +3 and +1 were left out, since r²SCAN holds their carriers only loosely. One of them is probably stable all the same.", "As the Fermi level rises through the gap, the defect's charge seems to go from +2 to 0, then −2. (+2/0) lies 0.84 eV above the valence-band top and 4.62 eV below the conduction-band bottom. It takes more than one electron at once, and there the charge +1 lies at most 0.84 eV higher (which is what a free hole adds to the charge of 0), so the size of any negative U isn't known. (0/−2) lies 1.44 eV above the valence-band top and 4.03 eV below the conduction-band bottom. It takes more than one electron at once, but there the charge −1 lies 0.06 eV higher, so near that a negative U isn't shown.", "Counting from the valence-band top, the study from r²SCAN's energies, in the same gap, has (0/−1) unsettled at 0.61 eV; (−1/−2) at 2.16 eV. That study's energy at a charge of −1 isn't plain r²SCAN's, whose self-interaction tends to spread a carrier. The trapped hole's energy is taken from its orbital, as calculated in the same structure without that carrier.", "At a charge of −2, its 8 nearest O (at first 2.53 to 2.91 Å away) move by 0.1 to 0.3 Å outwards. At a charge of 0, one O atom nearby moves 1.3 Å, and then has 1 O at 1.51 Å, while one other O atom moves 0.7 Å towards the site. At a charge of +2, one O atom nearby moves 2.9 Å, into the empty site, and then has 2 O at 1.47 Å.", "At a charge of +2, HSE06 leaves a force of 1.4 eV/Å, net of any in the perfect cell, on an atom, so that state might gain up to some tenths of an eV by relaxing. With self-interaction taken out, the study in r²SCAN traps a hole 2.16 eV from the valence-band top, at a charge of −1. Methods can differ by half an eV or more on such a carrier, even on one structure.", "At a charge of +4 and +2 at least one starting structure didn't settle, or rearranged the whole cell, and is left out. At a charge of 0 or above, the vacancy's holes can bond the anions around it in many ways. So further starting structures brought those anions together, or moved one towards the empty site. The most promising new structures, if any, were also relaxed in r²SCAN, and count where it finds them clearly lower. A still lower one isn't ruled out.", "HSE06 often makes so wide a gap too narrow, by a few tenths of an eV or, in the widest, by over 2 eV, so levels may lie further from one edge or both than is given, and one just inside the true gap may be missed."]}, "run_times": {"this_property": ["Our DFT code, r²SCAN single point (23 atoms, 36 k-points): 21 s on 4 vCPUs (Intel Xeon Platinum 8259CL).", "Our DFT code, HSE06 single point with band energies (23 atoms, 36 k-points, bands at 2 k-points): 74 s on 16 vCPUs (AMD EPYC).", "Our DFT code, r²SCAN single point with band energies (23 atoms, 72 k-points, bands at 4 k-points): 18 s on 4 vCPUs (AMD EPYC).", "Our DFT code, r²SCAN DFPT Γ-point phonons, permittivity and Born charges with their ground state (23 atoms, 36 k-points, further k-points of its own for the field's response): 71 s on 16 vCPUs (AMD EPYC).", "pydefect, finite-size charge corrections, 52 runs: 2 to 3 s each on 4 vCPUs, summing to 2.1 min.", "Its runs, timed or not, include those on the perfect crystal, and the semilocal search for the defect's structures."]}}